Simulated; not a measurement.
{"step": "HCHO* → CH2* + O*", "covered_by": "dmbd*, 2 in the cell, or 1.3 a nm²", "abbreviations": {"dmbd": "2,3-dimethylbutadiene, C6H10"}, "face": "Ru(0001)", "about": "Part of a network of reactions for the thermal atomic layer deposition of Ru on itself. The slab was cut from the crystal at rev-vdW-DF2's lattice (a = 2.711, c = 4.276 Å), and is 6.4 Å thick, with its lowest 50% of atoms held. In rev-vdW-DF2's tests of this slab with Cl, CO and an adatom, a finer k-mesh than the energies' moved an energy of adsorption by up to 0.01 eV (0.5%), a wider cell (where the site was the same) by 0.01 eV (0.6%), and more held layers by 0.07 eV (3.3%), where the percentages are of those energies' mean size.", "method": "Plane-wave PAW DFT in our DFT code. rev-vdW-DF2 made the structures and vibrations, from starts that learned potentials proposed, and r²SCAN+rVV10, optB88-vdW and RPBE are single points on those structures. optB88-vdW is close kin to rev-vdW-DF2, so their agreement shows little. RPBE has no dispersion, so it binds large fragments too weakly, to the slab and to each other. A star marks what is adsorbed. Energies are electronic, with no zero-point energy unless they say so. PET-MAD ran with D3 dispersion. The slab is Ru100, with its lowest 50 atoms held, in a cell of 1.59 nm² by 25 Å, with a dipole correction. Its k-mesh is 2×2 shifted for structures and 3×3 shifted for energies, which are extrapolated from a Gaussian smearing of 0.2 eV. Each energy had a search for lower electronic states. rev-vdW-DF2's also tested for a magnet, and the other methods have spin only where it found one. In a bond or a structure the slab's atoms are marked (s) and the layer's (l), and z is from the slab's highest atom under the layer alone. Atoms count as bonded within 1.22 times the sum of their covalent radii plus 0.1 Å, and hollows of different stacking aren't told apart. Wavenumbers are with the slab held still, so by the reduced mass the stretch of a bond to one of its atoms is too low, by up to about half where that atom is much the lighter. The layer is held still too, so the stretch of a heavy atom's bond to one of its light atoms can be several times too low. The layer's copies are spectators, and whatever the equation names is added to them. Every structure has that same count, which stay whole on the slab but are arranged anew, and its energy is taken against the layer alone, as its own search arranged it, which needn't be the lowest way. What is added can squeeze the spectators into the rest of a small cell, which can cost more than on a wide face at this coverage. Only a metal atom that is added, bare or in a complex, may bond to spectators, and not if one of its ligands is their like. Any other bond to one counts as another species, and so as another step. Whether such a layer would form, or last at a process's temperature, isn't tested here. Each reactant and product is at its lowest found, in a cell of its own with the whole layer.", "the_layer_alone_in_rev-vdW-DF2": {"copies_by_their_bonds": {"C to 1 Ru (×2); C to 2 Ru; C to 3 Ru; H to 1 Ru (×2)": 1, "C to 1 Ru (×3); C to 3 Ru": 1}}, "search": "The learned potential PET-MAD began 18 scans and 40 guesses with the bonds half made, tried tops in 112 further arrangements of the spectators, and refined the lowest. DFT tried 3 of its lowest paths, and a lower one may exist. Moves between sites, of the spectators too, are taken to be faster than the step.", "known_errors": ["Against 15 barriers of small molecules on Ru, Rh, Ir and NiAl, derived from measurements (three are those of functionals that match molecular beams, one of them RPBE), the mean absolute error was 0.41 eV (46% of the mean size) in rev-vdW-DF2, 0.50 (55%) in r²SCAN+rVV10, 0.35 (39%) in optB88-vdW and 0.16 (18%) in RPBE. On average rev-vdW-DF2 put the 7 from the gas 0.56 eV (77%) too low, the 5 splittings on the surface 0.29 eV (31%) too low and the 3 recombinations 0.28 eV (22%) too high. In rev-vdW-DF2, 29 differences between them of over 0.2 eV (0.87 on average) were 58% off, and 86% had the right sign. So rev-vdW-DF2 missed our pass mark (0.2 eV and 25%, with differences under 50% off and 85% right in sign). RPBE met it. Trends between faces are barely tested. No measured case had a halogen, a precursor or a large ligand, or was on Mo or a silicide.", "That check is of clean faces. Among spectators only two values were checked, water's binding among O on Ru and CO's barrier to burning among O on Rh (with 0.44 of a layer, against the measured 0.5), and the mean absolute error was 0.18 eV (20% of the mean size) in rev-vdW-DF2, 0.33 (37%) in r²SCAN+rVV10, 0.18 (21%) in optB88-vdW and 0.27 (30%) in RPBE. These are too few for a pass.", "A lower arrangement may exist. A fragment that is no step's reactant has seldom had such a start.", "Of 161 random states and tops on covered faces, a search twice as long from another seed found one lower by over 0.1 eV for 29 (18%), by 1.12 eV at most, and only a higher one for 25. It found one for 1 of the 2 that had none.", "In 14 random cases with no spin in the narrower cells, VASP's r²SCAN+rVV10 gave the saddles' heights over their two ends within 0.008 eV of this program's on average (1.0% of their mean size), and 0.04 eV at worst."], "outcome": "The top is a saddle that was converged on DFT's forces, with a negative curvature along its mode. DFT relaxations from its two sides gave the structures before and after it. Those could stop at 0.05 eV/Å, so either may be a shelf and no true minimum.", "top_above_the_reactants_eV": {"covered": {"rev-vdW-DF2": 0.91, "r²SCAN+rVV10": 1.01, "optB88-vdW": 0.87, "RPBE": 0.87, "range": "0.14 eV, 15% of their mean size (0.14 eV without RPBE)"}, "clean": {"rev-vdW-DF2": 0.83, "r²SCAN+rVV10": 0.89, "optB88-vdW": 0.82, "RPBE": 0.85}}, "top_above_the_free_molecule_eV": {"covered": {"rev-vdW-DF2": -0.56, "r²SCAN+rVV10": -0.69, "optB88-vdW": -0.59, "RPBE": 0.31, "range": "1.00 eV, 186% of their mean size (0.13 eV without RPBE)", "signs": "differ, but only by RPBE's"}, "clean": {"rev-vdW-DF2": -0.56, "r²SCAN+rVV10": -0.72, "optB88-vdW": -0.54, "RPBE": 0.26}}, "top_above_the_products_eV": {"covered": {"rev-vdW-DF2": 2.02, "r²SCAN+rVV10": 2.24, "optB88-vdW": 1.81, "RPBE": 1.97, "range": "0.43 eV, 21% of their mean size (0.43 eV without RPBE)"}, "clean": {"rev-vdW-DF2": 2.01, "r²SCAN+rVV10": 2.24, "optB88-vdW": 1.9, "RPBE": 1.87}}, "reaction_energy_eV": {"covered": {"rev-vdW-DF2": -1.11, "r²SCAN+rVV10": -1.24, "optB88-vdW": -0.94, "RPBE": -1.1, "range": "0.30 eV, 27% of their mean size (0.30 eV without RPBE)", "signs": "agree"}, "clean": {"rev-vdW-DF2": -1.17, "r²SCAN+rVV10": -1.35, "optB88-vdW": -1.08, "RPBE": -1.02}}, "rise_of_the_top_from_the_clean_face_eV": {"rev-vdW-DF2": 0.0, "r²SCAN+rVV10": 0.04, "optB88-vdW": -0.05, "RPBE": 0.05, "range": "0.10 eV, of values near zero (0.09 eV without RPBE)", "signs": "differ"}, "rates": {"about": "By transition-state theory, at kT/h over the highest in free energy of the top and the two sides, with no tunnelling, diffusion or count of equivalent paths. Where two fragments meet, a constant is per site, and is to be multiplied by both coverages. The adsorbate's atoms vibrate harmonically on a rigid slab, with imaginary modes and those under 50 cm⁻¹ raised to that, which understates the entropy of what is loosely bound. They leave out the layer's own vibrations and the entropy of its arrangements.", "°C": [200, 300, 400], "forward": {"rev-vdW-DF2_zero_point_change_to_the_top_eV": -0.08, "rev-vdW-DF2_prefactor_over_the_top_at_300_°C_per_s": "1.4e+13", "log10_rate_constant_per_s": {"rev-vdW-DF2": [4.2, 5.9, 7.0], "r²SCAN+rVV10": [3.2, 5.0, 6.3], "optB88-vdW": [4.7, 6.2, 7.3], "RPBE": [4.7, 6.2, 7.3], "range": [1.5, 1.2, 1.0], "range_without_RPBE": [1.5, 1.2, 1.0]}}, "backward": {"rev-vdW-DF2_zero_point_change_to_the_top_eV": 0.04, "rev-vdW-DF2_prefactor_over_the_top_at_300_°C_per_s": "2.4e+13", "log10_rate_constant_per_s": {"rev-vdW-DF2": [-8.6, -4.7, -2.0], "r²SCAN+rVV10": [-11.0, -6.7, -3.7], "optB88-vdW": [-6.4, -2.9, -0.4], "RPBE": [-8.1, -4.3, -1.6], "range": [4.6, 3.8, 3.3], "range_without_RPBE": [4.6, 3.8, 3.3]}}, "from_the_gas": {"about": "Of an ideal gas that is trapped at every collision, and then either leaves or takes this step, on 15 sites a nm². It assumes a free way to where the path begins, which may be a ready hole in the layer, so the real chance may be orders of magnitude lower.", "collisions_per_site_and_s_at_10_Pa": [15000.0, 13000.0, 12000.0], "log10_chance_per_collision_if_the_way_in_is_free": {"rev-vdW-DF2": [0.0, 0.0, -0.2], "r²SCAN+rVV10": [0.0, 0.0, 0.0], "optB88-vdW": [0.0, 0.0, -0.1], "RPBE": [-7.4, -6.7, -6.2], "range": [7.4, 6.7, 6.2], "range_without_RPBE": [0.0, 0.0, 0.2]}}}, "in_rev-vdW-DF2": {"apart": {"HCHO*": "C to 1 Ru; O to 2 Ru", "CH2*": "C to 3 Ru; H to 1 Ru", "O*": "O to 3 Ru"}, "along_the_path": {"before": {"eV_against_the_top_on_the_structures_mesh": -0.9, "parting_C1–O4_Å": 1.42, "bonded": "C to 1 Ru; O to 2 Ru"}, "top": {"eV_against_the_top_on_the_structures_mesh": 0.0, "parting_C1–O4_Å": 2.07, "bonded": "C to 1 Ru; O to 2 Ru"}, "after": {"eV_against_the_top_on_the_structures_mesh": -1.46, "parting_C1–O4_Å": 4.64, "bonded": "C to 3 Ru; H to 1 Ru; O to 3 Ru"}}, "at_the_top": {"bonds_to_the_slab_Å": {"C1–Ru(s)": [1.97], "O4–Ru(s)": [2.02, 2.05]}, "own_bonds_Å": {"C1–H2": 1.1, "C1–H3": 1.1}, "bader_charge_e": -0.91, "bader_charges_e": {"C1": -0.16, "H2": 0.04, "H3": 0.04, "O4": -0.84}, "work_function_eV": {"the_layer_alone": 4.05, "with_it": 4.06}, "wavenumbers_cm-1": "412i 126 167 279 482 555 584 619 915 1317 2960 3047", "to_the_nearest_spectators_Å": ["O4–H(l) 2.31", "H2–H(l) 2.39"], "structure_Å": "C1 0.00 0.00 1.85; H2 -0.51 -0.76 2.46; H3 0.39 0.83 2.44; O4 -1.77 0.99 1.44; Ru(s) 0.56 -0.34 -0.01; Ru(s) -2.18 -0.27 -0.10; Ru(s) -0.86 2.00 -0.09; H(l) -3.60 1.90 2.52; H(l) -2.18 -2.39 2.97"}}, "notes": ["Some of the clean face's values are from a cell of another width."], "doubts": ["The barrier to getting through the layer from the gas has no estimate here, and may be what limits this step."], "run_times": ["a search for a fragment's layers with the learned potential PET-MAD (212 atoms): 4,407 s on 16 vCPUs (AMD EPYC).", "anneals by molecular dynamics, and relaxations with a learned potential, and not DFT (132 atoms): 113 s on one shared H100.", "relaxations with a learned potential, and not DFT (132 atoms): 1 s on one shared H100.", "rev-vdW-DF2 relaxation of a slab in our DFT code, 4 runs (132 atoms): 158 to 423 s each on 16 vCPUs (AMD EPYC).", "a run of our DFT code that needed more memory (132 atoms): 815 s on 16 vCPUs (AMD EPYC).", "rev-vdW-DF2 single point on a slab in our DFT code, with a search for lower electronic states (132 atoms): 463 s on 32 vCPUs (AMD EPYC).", "a search for a fragment's poses with the learned potential PET-MAD (104 atoms): 192 s on 16 vCPUs (AMD EPYC).", "a search for a step's saddles with the learned potential PET-MAD, 2 runs (104 to 136 atoms): 784 to 1,625 s each on 16 vCPUs (AMD EPYC, Intel Xeon).", "a search for a fragment's poses among spectators with the learned potential PET-MAD (136 atoms): 585 s on 16 vCPUs (Intel Xeon).", "rev-vdW-DF2 search for a saddle and its ends in our DFT code, with the learned potential PET-MAD choosing the steps (136 atoms): 3,510 s on 16 vCPUs (Intel Xeon).", "r²SCAN+rVV10 single point on a slab in our DFT code, with a search for lower electronic states, 2 runs (132 to 136 atoms): 349 to 797 s each on 16 vCPUs (AMD EPYC, Intel Xeon).", "optB88-vdW single point on a slab in our DFT code, with a search for lower electronic states, 2 runs (132 to 136 atoms): 102 to 165 s each on 16 vCPUs (AMD EPYC, Intel Xeon).", "RPBE single point on a slab in our DFT code, with a search for lower electronic states, 2 runs (132 to 136 atoms): 103 to 360 s each on 16 vCPUs (AMD EPYC, Intel Xeon).", "rev-vdW-DF2 single point on a slab in our DFT code, with a search for lower electronic states, 2 runs (132 to 136 atoms): 83 to 1,052 s each on 16 vCPUs (AMD EPYC).", "rev-vdW-DF2 force constants of an adsorbate by finite differences in our DFT code (136 atoms): 919 s on 16 vCPUs (AMD EPYC)."]}